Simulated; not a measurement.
{"formula": "Ti2MoIr", "space_group": "P4/mmm", "property": "orbital make-up of the electronic states", "method": {"name": "r²SCAN, with Löwdin's projections of the states", "program": "our DFT code", "known_error": "In our tests on 61 crystals, our DFT code and VASP agreed within 0.05 eV on a centre and 1 point on a share nine times in ten, but another choice of orbitals often changes a share by 10 to 60% of itself, and typically moves a centre by 0.1 eV, or by 0.3 for an early metal's d and 0.7 for a metal's p."}, "notes": ["Our DFT code projects the states on free atoms' orbitals, made orthogonal by Löwdin's method, and our own script averages over energy, so counts and shares are approximate.", "A shell's centre is the mean energy of the middle 80% of its filled states, over all its element's atoms, and its marks are the means around their 10% and 90% points. Its count includes its share of the bonds, so a formally empty shell has one too.", "Energies are from the Fermi level, and states are counted down to −12 eV, or −17 for Ti 3d and Mo 4d. A shell may have gaps between its marks, so its centre is a mean and needn't be a level. Weight in a distant band can pull a mark far out, and the centre too.", "Densities of states are of both spins, and are converged to about 5%, except beside narrow peaks and in dips. Those at the Fermi level are averaged over about 0.1 eV, so beside a steep edge they take in its tail.", "The rest of the states lies in shells that aren't named, such as most elements' outer s, or in no orbital, as between the atoms. Most metals' empty p shells aren't projected on, so their neighbours' counts and shares take in part of that weight.", "These states are calculated without spin–orbit coupling, which would split Ir 5d."], "values": {"filled_shells": {"Ti 3d": {"electrons_per_atom": 2.8, "centre_eV": -2.04, "lower_mark_eV": -4.4, "upper_mark_eV": -0.4}, "Mo 4d": {"electrons_per_atom": 5.5, "centre_eV": -1.78, "lower_mark_eV": -4.0, "upper_mark_eV": -0.5}, "Ir 5d": {"electrons_per_atom": 7.9, "centre_eV": -3.5, "lower_mark_eV": -4.7, "upper_mark_eV": -1.8}}, "states_at_the_fermi_level_per_eV_per_atom": 0.63, "mean_states_per_eV_per_atom_in_ranges_from_the_fermi_level": {"−1.5 to 0 eV": 1.05, "−0.3 to 0 eV": 0.64, "0 to 0.3 eV": 0.51, "0 to 1.5 eV": 0.63}, "shares_at_the_fermi_level_percent": {"Mo 4d": 40, "Ti 3d": 32, "Ir 5d": 11, "the rest": 17}, "states_at_the_fermi_level_per_eV_per_atom_of_its_element": {"Ti 3d": 0.41, "Mo 4d": 1.02, "Ir 5d": 0.27}}, "structure": {"cell": {"a": 4.423, "c": 3.083}, "sites": [["Ti", "2e", 0, 0.5, 0.5], ["Mo", "1a", 0, 0, 0], ["Ir", "1c", 0.5, 0.5, 0]], "relaxed_in": "r²SCAN", "starting_structure": "a calculated one from the Open Quantum Materials Database"}, "ground_state": {"method": "r²SCAN", "program": "our DFT code", "energy_above_hull_meV_per_atom": 15, "magnetic_order": "none"}, "notes_on_the_results": {"notes": ["Within 1.5 eV of the Fermi level the density of states, per eV and atom and averaged over about 0.1 eV, is highest (1.56) at the upper end of that range. Within 1.5 eV of the Fermi level it is lowest (0.28) at +0.45 eV.", "The remaining notes are on the crystal's structure and ground state.", "The crystal lies 15 meV per atom above another structure of this formula, one from the Materials Project in space group Fm-3m."]}, "run_times": {"this_property": ["Our DFT code, r²SCAN single point with density of states (4 atoms, 768 k-points, 4,725-point k-mesh for the density of states): 21 s on 4 vCPUs (AMD EPYC)."]}}